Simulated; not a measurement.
{"formula": "Ti2VTe6", "space_group": "C2/m", "property": "band gap", "method": {"name": "HSE06, without phonons or spin–orbit coupling", "program": "dft", "known_error": "In our tests HSE06 left no gap in two magnets that are measured to have one of about 1 eV or more."}, "notes": ["The calculation keeps the crystal's symmetry, so it could miss a gap that needs orbitals or charges to order, or atoms to pair.", "The remaining notes are on the crystal's structure and ground state.", "r²SCAN+rVV10 can give a metal moments that are too large, or that the real one lacks, and can choose the wrong order."], "values": {"band_gap_eV": 0.0}, "structure": {"cell": {"a": 14.69, "b": 3.738, "c": 9.301, "beta": 109}, "sites": [["Ti", "4i", 0.3369, 0, 0.6724], ["V", "2a", 0, 0, 0], ["Te", "4i", 0.023, 0, 0.307], ["Te", "4i", 0.3066, 0, 0.36], ["Te", "4i", 0.3594, 0, 0.9759]], "relaxed_in": "r²SCAN+rVV10", "starting_structure": "a calculated one from the Alexandria database"}, "ground_state": {"method": "r²SCAN+rVV10", "program": "dft", "energy_above_hull_meV_per_atom": 28, "band_gap_eV": 0.0, "band_gap_with_spin_orbit_eV": 0.0, "magnetic_order": "antiferromagnetic"}, "run_times": {"this_property": ["HSE06 single point with band energies, 2 runs (18 atoms, 48 k-points, bands at 10 k-points, spin-polarised): 1.7 to 1.8 min each on 32 vCPUs (AMD EPYC).", "PBEsol+U single point, 6 runs (18 atoms, 12 k-points, spin-polarised): 12 to 40 s each on 4 vCPUs (AMD EPYC), summing to 2.3 min.", "PBEsol+U search for the lowest filling of the orbitals (18 atoms, 12 k-points, spin-polarised, light settings): 3.7 min on 4 vCPUs (AMD EPYC).", "Together these used 2.3 vCPU-hours."]}}